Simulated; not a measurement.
{"formula": "Mg2ZrNi", "space_group": "P4mm", "property": "orbital make-up of the electronic states", "method": {"name": "r²SCAN, with Löwdin's projections of the states", "program": "our DFT code", "known_error": "In our tests on 61 crystals, our DFT code and VASP agreed within 0.05 eV on a centre and 1 point on a share nine times in ten, but another choice of orbitals often changes a share by 10 to 60% of itself, and typically moves a centre by 0.1 eV, or by 0.3 for an early metal's d and 0.7 for a metal's p."}, "notes": ["Our DFT code projects the states on free atoms' orbitals, made orthogonal by Löwdin's method, and our own script averages over energy, so counts and shares are approximate.", "A shell's centre is the mean energy of the middle 80% of its filled states, over all its element's atoms, and its marks are the means around their 10% and 90% points. Its count includes its share of the bonds, so a formally empty shell has one too.", "Energies are from the Fermi level, and states are counted down to −12 eV, or −17 for Zr 4d. A shell may have gaps between its marks, so its centre is a mean and needn't be a level. Weight in a distant band can pull a mark far out, and the centre too.", "Densities of states are of both spins, and are converged to about 5%, except beside narrow peaks and in dips. Those at the Fermi level are averaged over about 0.1 eV, so beside a steep edge they take in its tail.", "The rest of the states lies in shells that aren't named, such as most elements' outer s, or in no orbital, as between the atoms. Most metals' empty p shells aren't projected on, so their neighbours' counts and shares take in part of that weight."], "caution": "The crystal's structure or ground state is in some doubt; see the notes after the results.", "structure": {"cell": {"a": 3.108, "c": 7.824}, "sites": [["Mg", "1a", 0, 0, 0], ["Mg", "1b", 0.5, 0.5, 0.2941], ["Zr", "1a", 0, 0, 0.6006], ["Ni", "1b", 0.5, 0.5, 0.7961]], "relaxed_in": "r²SCAN", "starting_structure": "a calculated one from the Alexandria database"}, "values": {"filled_shells": {"Zr 4d": {"electrons_per_atom": 3.4, "centre_eV": -1.96, "lower_mark_eV": -3.6, "upper_mark_eV": -0.3}, "Ni 3d": {"electrons_per_atom": 8.9, "centre_eV": -2.1, "lower_mark_eV": -3.0, "upper_mark_eV": -1.0}}, "states_at_the_fermi_level_per_eV_per_atom": 0.66, "mean_states_per_eV_per_atom_in_ranges_from_the_fermi_level": {"−1.5 to 0 eV": 0.68, "−0.3 to 0 eV": 0.77, "0 to 0.3 eV": 0.71, "0 to 1.5 eV": 0.56}, "shares_at_the_fermi_level_percent": {"Zr 4d": 43, "Ni 3d": 22, "the rest": 35}, "states_at_the_fermi_level_per_eV_per_atom_of_its_element": {"Zr 4d": 1.12, "Ni 3d": 0.59}}, "ground_state": {"method": "r²SCAN", "program": "our DFT code", "energy_above_hull_meV_per_atom": 109, "magnetic_order": "ferromagnetic", "kind_of_order_is_decided_in_this_method": false}, "notes_on_the_results": {"notes": ["Within 1.5 eV of the Fermi level the density of states, per eV and atom and averaged over about 0.1 eV, is highest (0.80) at −0.25 eV. Within 1.5 eV of the Fermi level it is lowest (0.36) at +1.25 eV.", "The remaining notes are on the crystal's structure and ground state.", "The magnetic order is undecided, since the lowest states are too close to rank with confidence. DFT often gives a metal weak moments that the real one lacks, so this one's may not be real."]}, "run_times": {"this_property": ["Our DFT code, r²SCAN single point with density of states (4 atoms, 605 k-points, 3,969-point k-mesh for the density of states, spin-polarised): 61 s on 4 vCPUs (AMD EPYC)."]}}